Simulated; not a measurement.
{"series": "The ions of HfCl₃₋ₙ(OiPr)ₙ, in the gas", "what_changes": "the number of Cl ligands that OiPr replaces, n", "about": "These values are gathered from the members' own records, and the series may have further members that aren't given here. A pair of members is compared in the methods that have both. The methods disagree on it if two put it in opposite orders, each by more than any stated margin, and it's otherwise too close to tell if one is within that margin. Signs are counted likewise. A percentage is null where the mean size is within the margin. Agreement between methods doesn't show that they're right.", "quantities": [{"quantity": "the vertical ionisation energy, in eV", "methods_and_checks": ["Single points in PySCF, in a triple-zeta basis with diffuse functions (quadruple zeta for CCSD(T)), on ωB97X-D3(BJ) structures, with a shared spin–orbit shift and, unless the value is vertical, zero-point energy. A member may never have been made. The check that follows covers only the members that are marked as within it. On 24 measured vertical ionisation energies of transition metals' compounds (d⁰ and d¹⁰ halides and oxides, metallocenes and two carbonyls), ωB97M-V is off by a mean of 0.22 eV (2.3%), which passes the limit of 5% that was set beforehand, as do its trends."], "members": [{"member": "HfCl3", "ωB97M-V": 8.03, "PBE0-D3(BJ)": 8.06, "r²SCAN-D4": 8.1, "B2GP-PLYP-D3(BJ)": 8.01, "CCSD(T)": 8.01}, {"member": "HfCl2(OiPr)", "ωB97M-V": 7.26, "PBE0-D3(BJ)": 7.29, "r²SCAN-D4": 7.34, "B2GP-PLYP-D3(BJ)": 7.22, "CCSD(T)": 7.24}, {"member": "Hf(OiPr)3", "ωB97M-V": 6.01, "PBE0-D3(BJ)": 6.05, "r²SCAN-D4": 6.12, "B2GP-PLYP-D3(BJ)": 5.95}], "agreement": {"margin": 0.05, "all methods": {"on_each_member's_sign": {"agree": 3, "disagree": 0}, "on_each_pair's_order": {"agree": 3, "disagree": 0}}, "PBE0-D3(BJ) against ωB97M-V": {"on_each_member's_sign": {"agree": 3, "disagree": 0}, "on_each_pair's_order": {"agree": 3, "disagree": 0}, "mean_difference": 0.0333, "mean_absolute_difference_as_percent_of_the_mean_size": 0.5, "mean_absolute_difference_in_changes_between_members_as_percent_of_their_mean_size": 0.5}, "r²SCAN-D4 against ωB97M-V": {"on_each_member's_sign": {"agree": 3, "disagree": 0}, "on_each_pair's_order": {"agree": 3, "disagree": 0}, "mean_difference": 0.0867, "mean_absolute_difference_as_percent_of_the_mean_size": 1.2, "mean_absolute_difference_in_changes_between_members_as_percent_of_their_mean_size": 2.0}, "B2GP-PLYP-D3(BJ) against ωB97M-V": {"on_each_member's_sign": {"agree": 3, "disagree": 0}, "on_each_pair's_order": {"agree": 3, "disagree": 0}, "mean_difference": -0.04, "mean_absolute_difference_as_percent_of_the_mean_size": 0.6, "mean_absolute_difference_in_changes_between_members_as_percent_of_their_mean_size": 2.0}, "CCSD(T) against ωB97M-V": {"on_each_member's_sign": {"agree": 2, "disagree": 0}, "on_each_pair's_order": {"agree": 1, "disagree": 0}, "mean_difference": -0.02, "mean_absolute_difference_as_percent_of_the_mean_size": 0.3, "mean_absolute_difference_in_changes_between_members_as_percent_of_their_mean_size": 0.0}}}, {"quantity": "the adiabatic ionisation energy, in eV", "methods_and_checks": ["Single points in PySCF, in a triple-zeta basis with diffuse functions (quadruple zeta for CCSD(T)), on ωB97X-D3(BJ) structures, with a shared spin–orbit shift and, unless the value is vertical, zero-point energy. A member may never have been made. Each ion has the lowest form that any start reached. Other isomers weren't searched for, and may lie lower. The check that follows covers only the members that are marked as within it. On 23 measured adiabatic ionisation energies of transition metals' compounds (small oxides, carbonyls, Cp compounds and three monofluorides), ωB97M-V is off by a mean of 0.22 eV (2.9%), which passes the limit of 5% that was set beforehand, as do its trends."], "members": [{"member": "HfCl3", "ωB97M-V": 7.78, "PBE0-D3(BJ)": 7.75, "r²SCAN-D4": 7.78, "B2GP-PLYP-D3(BJ)": 7.75, "CCSD(T)": 7.8}, {"member": "HfCl2(OiPr)", "ωB97M-V": 6.96, "PBE0-D3(BJ)": 6.95, "r²SCAN-D4": 6.96, "B2GP-PLYP-D3(BJ)": 6.92, "CCSD(T)": 6.99}, {"member": "Hf(OiPr)3", "ωB97M-V": 5.66, "PBE0-D3(BJ)": 5.67, "r²SCAN-D4": 5.7, "B2GP-PLYP-D3(BJ)": 5.62}], "agreement": {"margin": 0.05, "all methods": {"on_each_member's_sign": {"agree": 3, "disagree": 0}, "on_each_pair's_order": {"agree": 3, "disagree": 0}}, "PBE0-D3(BJ) against ωB97M-V": {"on_each_member's_sign": {"agree": 3, "disagree": 0}, "on_each_pair's_order": {"agree": 3, "disagree": 0}, "mean_difference": -0.01, "mean_absolute_difference_as_percent_of_the_mean_size": 0.2, "mean_absolute_difference_in_changes_between_members_as_percent_of_their_mean_size": 1.9}, "r²SCAN-D4 against ωB97M-V": {"on_each_member's_sign": {"agree": 3, "disagree": 0}, "on_each_pair's_order": {"agree": 3, "disagree": 0}, "mean_difference": 0.0133, "mean_absolute_difference_as_percent_of_the_mean_size": 0.2, "mean_absolute_difference_in_changes_between_members_as_percent_of_their_mean_size": 1.9}, "B2GP-PLYP-D3(BJ) against ωB97M-V": {"on_each_member's_sign": {"agree": 3, "disagree": 0}, "on_each_pair's_order": {"agree": 3, "disagree": 0}, "mean_difference": -0.0367, "mean_absolute_difference_as_percent_of_the_mean_size": 0.5, "mean_absolute_difference_in_changes_between_members_as_percent_of_their_mean_size": 0.5}, "CCSD(T) against ωB97M-V": {"on_each_member's_sign": {"agree": 2, "disagree": 0}, "on_each_pair's_order": {"agree": 1, "disagree": 0}, "mean_difference": 0.025, "mean_absolute_difference_as_percent_of_the_mean_size": 0.3, "mean_absolute_difference_in_changes_between_members_as_percent_of_their_mean_size": 1.2}}}, {"quantity": "the adiabatic electron affinity, in eV", "methods_and_checks": ["Single points in PySCF, in a triple-zeta basis with diffuse functions (quadruple zeta for CCSD(T)), on ωB97X-D3(BJ) structures, with a shared spin–orbit shift and, unless the value is vertical, zero-point energy. A member may never have been made. Each ion has the lowest form that any start reached. Other isomers weren't searched for, and may lie lower. The check that follows covers only the members that are marked as within it. On 36 measured adiabatic electron affinities of transition metals' compounds (mostly oxides and carbonyls, with only two halides), ωB97M-V is off by a mean of 0.20 eV (9.8%), which passes the limit of 12% that was set beforehand, as do its trends."], "members": [{"member": "HfCl3", "ωB97M-V": 1.34, "PBE0-D3(BJ)": 1.2, "r²SCAN-D4": 1.1, "B2GP-PLYP-D3(BJ)": 1.33, "CCSD(T)": 1.45}, {"member": "HfCl2(OiPr)", "ωB97M-V": 0.94, "PBE0-D3(BJ)": 0.82, "r²SCAN-D4": 0.74, "B2GP-PLYP-D3(BJ)": 0.93, "CCSD(T)": 1.06}, {"member": "Hf(OiPr)3", "ωB97M-V": 0.34, "PBE0-D3(BJ)": 0.27, "r²SCAN-D4": 0.23, "B2GP-PLYP-D3(BJ)": 0.35}], "agreement": {"margin": 0.05, "all methods": {"on_each_member's_sign": {"agree": 3, "disagree": 0}, "on_each_pair's_order": {"agree": 3, "disagree": 0}}, "PBE0-D3(BJ) against ωB97M-V": {"on_each_member's_sign": {"agree": 3, "disagree": 0}, "on_each_pair's_order": {"agree": 3, "disagree": 0}, "mean_difference": -0.11, "mean_absolute_difference_as_percent_of_the_mean_size": 12.6, "mean_absolute_difference_in_changes_between_members_as_percent_of_their_mean_size": 7.0}, "r²SCAN-D4 against ωB97M-V": {"on_each_member's_sign": {"agree": 3, "disagree": 0}, "on_each_pair's_order": {"agree": 3, "disagree": 0}, "mean_difference": -0.183, "mean_absolute_difference_as_percent_of_the_mean_size": 21.0, "mean_absolute_difference_in_changes_between_members_as_percent_of_their_mean_size": 13.0}, "B2GP-PLYP-D3(BJ) against ωB97M-V": {"on_each_member's_sign": {"agree": 3, "disagree": 0}, "on_each_pair's_order": {"agree": 3, "disagree": 0}, "mean_difference": -0.00333, "mean_absolute_difference_as_percent_of_the_mean_size": 1.1, "mean_absolute_difference_in_changes_between_members_as_percent_of_their_mean_size": 2.0}, "CCSD(T) against ωB97M-V": {"on_each_member's_sign": {"agree": 2, "disagree": 0}, "on_each_pair's_order": {"agree": 1, "disagree": 0}, "mean_difference": 0.115, "mean_absolute_difference_as_percent_of_the_mean_size": 10.1, "mean_absolute_difference_in_changes_between_members_as_percent_of_their_mean_size": 2.5}}}, {"quantity": "the peak of the total cross section for ionisation by electrons, in Å²", "methods_and_checks": ["The binary-encounter-Bethe (BEB) model, on PySCF's Hartree–Fock orbitals with its threshold moved to DFT's ionisation energy, or on G₀W₀'s levels from ωB97X-D3(BJ). Both have core potentials beyond Ne. On 1 measured peak cross section of a transition metal's compound, BEB on Hartree–Fock's levels is off by 0.30 Å² (2.0%), but that is too few to judge."], "members": [{"member": "HfCl3", "BEB on Hartree–Fock's levels": 13.0, "BEB on G₀W₀'s levels": 14.5}, {"member": "HfCl2(OiPr)", "BEB on Hartree–Fock's levels": 19.1, "BEB on G₀W₀'s levels": 21.7}, {"member": "Hf(OiPr)3", "BEB on Hartree–Fock's levels": 32.2, "BEB on G₀W₀'s levels": 37.2}], "agreement": {"BEB on G₀W₀'s levels against BEB on Hartree–Fock's levels": {"on_each_member's_sign": {"agree": 3, "disagree": 0}, "on_each_pair's_order": {"agree": 3, "disagree": 0}, "mean_difference": 3.03, "mean_absolute_difference_as_percent_of_the_mean_size": 14.2, "mean_absolute_difference_in_changes_between_members_as_percent_of_their_mean_size": 18.2}}}, {"quantity": "the mean static electronic polarisability, in Å³", "methods_and_checks": ["ωB97M-V without its VV10 term, in PySCF, with all electrons in x2c-TZVPPall and diffuse functions. The polarisability is the electronic part alone, from the dipole in small static fields. The check that follows covers only the members that are marked as within it. On 16 measured polarisabilities (of hydrides, halides, three metallocenes and OsO4), ωB97M-V is off by a mean of 0.31 Å³ (3.6%), which passes the limit of 6% that was set beforehand, as do its trends."], "members": [{"member": "HfCl3", "ωB97M-V": 12.6}, {"member": "HfCl2(OiPr)", "ωB97M-V": 17.3}, {"member": "Hf(OiPr)3", "ωB97M-V": 26.8}]}]}